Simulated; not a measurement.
{"formula": "Ba6AgZn2", "space_group": "Immm", "property": "orbital make-up of the electronic states", "method": {"name": "r²SCAN, with Löwdin's projections of the states", "program": "our DFT code", "known_error": "In our tests on 61 crystals, our DFT code and VASP agreed within 0.05 eV on a centre and 1 point on a share nine times in ten, but another choice of orbitals often changes a share by 10 to 60% of itself, and typically moves a centre by 0.1 eV, or by 0.3 for an early metal's d and 0.7 for a metal's p."}, "notes": ["Our DFT code projects the states on free atoms' orbitals, made orthogonal by Löwdin's method, and our own script averages over energy, so counts and shares are approximate.", "A shell's centre is the mean energy of the middle 80% of its filled states, over all its element's atoms, and its marks are the means around their 10% and 90% points. Its count includes its share of the bonds, so a formally empty shell has one too.", "In our tests against measurement (in arXiv:1505.05245 and arXiv:2007.11150), r²SCAN put the d states of Zn and Cd 1.6 to 3.2 eV too high.", "Energies are from the Fermi level, and states are counted down to −12 eV, or −17 for Ba 5p and Zn 3d. A shell may have gaps between its marks, so its centre is a mean and needn't be a level. Weight in a distant band can pull a mark far out, and the centre too.", "Densities of states are of both spins, and are converged to about 5%, except beside narrow peaks and in dips. Those at the Fermi level are averaged over about 0.1 eV, so beside a steep edge they take in its tail.", "The rest of the states lies in shells that aren't named, such as most elements' outer s, or in no orbital, as between the atoms. Most metals' empty p shells aren't projected on, so their neighbours' counts and shares take in part of that weight.", "The empty d shell of Ba is projected on for the shares, and not for the counts.", "The d shell of Ba is wide enough to take in part of the neighbours' states, so its weight at the Fermi level can be too high.", "These states are calculated without spin–orbit coupling, which would split Ba 5p.", "The remaining notes are on the crystal's structure and ground state.", "r²SCAN can give a metal moments that are too large, or that the real one lacks, and can choose the wrong order."], "values": {"filled_shells": {"Ba 5p": {"electrons_per_atom": 6.0, "centre_eV": -14.53, "lower_mark_eV": -14.8, "upper_mark_eV": -14.3}, "Ag 4d": {"electrons_per_atom": 9.9, "centre_eV": -4.57, "lower_mark_eV": -4.7, "upper_mark_eV": -4.4}, "Zn 3d": {"electrons_per_atom": 10.0, "centre_eV": -7.29, "lower_mark_eV": -7.5, "upper_mark_eV": -7.1}}, "states_at_the_fermi_level_per_eV_per_atom": 0.69, "mean_states_per_eV_per_atom_in_ranges_from_the_fermi_level": {"−1.5 to 0 eV": 0.76, "−0.3 to 0 eV": 0.83, "0 to 0.3 eV": 0.89, "0 to 1.5 eV": 1.28}, "shares_at_the_fermi_level_percent": {"Ba 5d": 76, "the rest": 24}, "states_at_the_fermi_level_per_eV_per_atom_of_its_element": {"Ba 5d": 0.78, "Ag 4d": 0.021, "Zn 3d": 0.004}}, "structure": {"cell": {"a": 11.5, "b": 11.688, "c": 11.748}, "sites": [["Ba", "8l", 0, 0.2575, 0.1763], ["Ba", "8m", 0.2607, 0, 0.1688], ["Ba", "8n", 0.3205, 0.333, 0], ["Ag", "2a", 0, 0, 0], ["Ag", "2d", 0.5, 0, 0.5], ["Zn", "4h", 0, 0.3952, 0.5], ["Zn", "4i", 0, 0, 0.331]], "relaxed_in": "r²SCAN", "starting_structure": "a calculated one from the Alexandria database"}, "ground_state": {"method": "r²SCAN", "program": "our DFT code", "energy_above_hull_meV_per_atom": 50, "magnetic_order": "ferrimagnetic"}, "notes_on_the_results": {"notes": ["Within 1.5 eV of the Fermi level the density of states, per eV and atom and averaged over about 0.1 eV, is highest (1.58) at +1.30 eV. Within 1.5 eV of the Fermi level it is lowest (0.47) at −1.10 eV."]}, "run_times": {"this_property": ["Our DFT code, r²SCAN single point with density of states, 2 runs (18 atoms, 5×5×5 k-mesh, 8×8×8 k-mesh for the density of states, spin-polarised): 10 to 24 min each on 16 vCPUs.", "Of these, the runs added for the analysis of the shells (methods run: r²SCAN) used 2.8 vCPU-hours.", "Of these, the runs added for the analysis of the Fermi level (methods run: r²SCAN) used 6.4 vCPU-hours.", "A calculation may also rest on runs that weren't added for it."]}}